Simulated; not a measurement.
{"formula": "AlTi2O5", "space_group": "Cmcm", "property": "dielectric response", "method": {"name": "PBEsol+U (U = 4 eV on Ti) perturbation theory, at 0 K, in its magnetic order", "program": "dft", "known_error": "In our tests of PBEsol on magnetic insulators, nearly all with a U, the electronic permittivity was typically 17% above the measured one (17 crystals, whose mean errors ran from 5 to 40%), and the static one typically 15% off, mostly too high, and at worst by about 43% (19, many measured at room temperature)."}, "notes": ["The indices and the reflectance, at normal incidence, hold well below the gap and above the vibrations, and the polarisability is by Clausius and Mossotti's relation. A single permittivity is a mean over directions, and the single index and the reflectance follow from the mean electronic permittivity. The principal indices are listed lowest first, and the birefringence is their spread.", "Tensors have x along a and y in the plane of a and b.", "The listed frequencies are harmonic, at Γ and transverse, with each degenerate set given once. Stability away from Γ wasn't calculated.", "The static permittivity is for a cell that keeps its shape, so it leaves out any part from a piezoelectric strain.", "The remaining notes are on the crystal's structure and ground state.", "r²SCAN+U can choose the wrong magnetic order, or give one to a crystal that really has none.", "A U can give moments to a compound with one d electron that really has none, as it does the metal SrVO₃, and VO₂, whose ions really pair."], "caution": "The crystal's structure or ground state is in some doubt; see the notes after the results.", "values": {"static_permittivity": 14.9, "electronic_permittivity": 4.66, "ionic_permittivity": 10.3, "refractive_index": 2.16, "principal_refractive_indices": [2.148, 2.158, 2.171], "birefringence": 0.023, "reflectance_below_the_gap": 0.135, "electronic_polarisability_Å3_per_formula_unit": 11.6, "static_permittivity_tensor": [[16.6, 0, 0], [0, 12.8, 0], [0, 0, 15.4]], "electronic_permittivity_tensor": [[4.71, 0, 0], [0, 4.61, 0], [0, 0, 4.66]], "born_charges_e": [{"site": "Al", "mean": 3.26, "tensor": [[2.88, 0, 0], [0, 3.19, 0.17], [0, -0.11, 3.72]]}, {"site": "Ti1", "mean": 4.93, "tensor": [[5.32, 0, 0], [0, 5.04, 0.26], [0, 0.56, 4.42]]}, {"site": "Ti2", "mean": 3.52, "tensor": [[4.62, 0, 0], [0, 3.34, -0.31], [0, -0.59, 2.58]]}, {"site": "O1", "mean": -2.26, "tensor": [[-1.1, 0, 0], [0, -3.44, -0.14], [0, -0.2, -2.23]]}, {"site": "O2", "mean": -2.11, "tensor": [[-1.01, 0, 0], [0, -2.7, -0.08], [0, -0.29, -2.62]]}, {"site": "O3", "mean": -2.2, "tensor": [[-2.24, 0, 0], [0, -1.71, -0.19], [0, -0.17, -2.65]]}, {"site": "O4", "mean": -2.58, "tensor": [[-4.03, 0, 0], [0, -2.02, 0.28], [0, 0.1, -1.7]]}, {"site": "O5", "mean": -2.56, "tensor": [[-4.45, 0, 0], [0, -1.7, -0.12], [0, -0.12, -1.52]]}], "infrared_active_frequencies_cm-1": [139, 160, 176, 179, 203, 213, 227, 243, 255, 290, 310, 317, 332, 351, 355, 380, 398, 415, 422, 423, 452, 455, 464, 471, 477, 486, 505, 519, 584, 587, 614, 628, 661, 698, 758, 771, 780], "permittivity_that_each_adds": [0.01, 0.03, 0.15, 0.03, 0.03, 0.04, 0.26, 1.37, 0.71, 0.55, 0.24, 0.0, 0.23, 0.0, 0.23, 0.86, 0.03, 0.02, 0.22, 0.01, 0.0, 0.67, 2.68, 0.0, 0.39, 0.35, 0.26, 0.01, 0.19, 0.03, 0.26, 0.01, 0.2, 0.05, 0.01, 0.13, 0.0], "other_optical_frequencies_cm-1": [120, 150, 197, 255, 300, 472, 560, 672], "highest_polar_longitudinal_frequency_cm-1": 860}, "structure": {"cell": {"a": 3.713, "b": 9.852, "c": 9.542}, "sites": [["Al", "4c", 0, 0.1889, 0.25], ["Ti", "8f", 0, 0.1312, 0.5737], ["O", "4c", 0, 0.7397, 0.25], ["O", "8f", 0, 0.0558, 0.1165], ["O", "8f", 0, 0.3128, 0.085]], "relaxed_in": "r²SCAN+U (U = 1.4 eV on Ti)", "starting_structure": "a calculated one from the Alexandria database"}, "ground_state": {"method": "r²SCAN+U", "program": "dft", "energy_above_hull_meV_per_atom": 37, "magnetic_order": "ferromagnetic", "kind_of_order_is_decided_in_this_method": false}, "notes_on_the_results": {"notes": ["In r²SCAN+U the gap is under 0.3 eV, so the crystal was relaxed again in PBEsol+U, with a U of 4 eV on Ti. These results are for that crystal, and the structure that is given is the one from which it began. The new cell is 1.6% larger, with the space group Cmc2_1, and its gap on the k-mesh is 1.60 eV. Any axes, sites and symmetries in these results are that group's.", "Of the 10.3 that the ions add to the mean permittivity, 2.68 comes from the vibration at 464 cm⁻¹ (kinetic energy 75% O, 14% Al and 11% Ti), 1.37 from that at 243 cm⁻¹ (71% O and 21% Ti) and 0.86 from that at 380 cm⁻¹ (63% O and 34% Ti). The lowest vibration that adds 0.1 or more is at 176 cm⁻¹ (38% O, 37% Ti and 26% Al), and adds 0.15. The polar vibrations' mean frequency, weighted by what each adds and taken over inverse squares, is 338 cm⁻¹.", "The lowest optical vibration's kinetic energy is 54% O, 27% Ti and 19% Al, and the highest one's 94% O.", "The remaining notes are on the crystal's structure and ground state.", "The magnetic order is undecided, since the lowest states are too close to rank with confidence."]}, "run_times": {"this_property": ["PBEsol+U single point, 7 runs (16 atoms, spin-polarised): from 5 s (30 k-points, light settings) to 23 s (240 k-points) on 4 vCPUs (AMD EPYC), summing to 73 s.", "PBEsol+U search for the lowest filling of the orbitals, 3 runs (16 atoms, 24 k-points, spin-polarised, light settings): 6 to 92 s each on 4 vCPUs (AMD EPYC), summing to 2.6 min.", "PBEsol+U relaxation (16 atoms, 108 k-points, spin-polarised, 10 steps): 26 s on 16 vCPUs (AMD EPYC).", "PBEsol+U relaxation (16 atoms, 48 k-points, spin-polarised, 2 steps): 8 s on 4 vCPUs (AMD EPYC).", "PBEsol+U single point with band energies (16 atoms, 240 k-points, bands at 85 k-points, spin-polarised): 19 s on 16 vCPUs (AMD EPYC).", "PBEsol+U single point with band energies (16 atoms, 240 k-points, bands at 11 k-points, spin-polarised): 23 s on 4 vCPUs (AMD EPYC).", "PBEsol+U DFPT Γ-point phonons, permittivity and Born charges with their ground state (16 atoms, 80 k-points, 320-point k-mesh for the field's response in a reduced basis, 448-point k-mesh for the sum of the electric susceptibility, spin-polarised): 8.8 min on 16 vCPUs (AMD EPYC).", "Together these used 2.8 vCPU-hours."]}}